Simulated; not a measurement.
{"formula": "Li3SrMnN3", "space_group": "R-3", "property": "altermagnetism and spin splitting", "method": {"name": "r²SCAN", "program": "dft", "known_error": "Its classing of a given order agreed with a second analysis for all 137 antiferromagnets in our tests, so it is as sure as the calculated order and structure."}, "notes": ["The remaining notes are on the crystal's structure and ground state.", "r²SCAN can choose the wrong magnetic order, or give one to a crystal that really has none."], "caution": "The crystal's structure or ground state is in some doubt; see the notes after the results.", "structure": {"cell": {"a": 5.822, "c": 18.981}, "sites": [["Li", "18f", 0.0256, 0.3933, 0.3691], ["Sr", "6c", 0, 0, 0.1625], ["Mn", "6c", 0, 0, 0.4335], ["N", "18f", 0.0052, 0.2945, 0.5903]], "relaxed_in": "r²SCAN", "starting_structure": "a measured one from the Crystallography Open Database"}, "values": {"is_altermagnet": false, "largest_spin_moment_within_a_sphere_μB": 1.7}, "ground_state": {"method": "r²SCAN", "program": "dft", "energy_above_hull_meV_per_atom": 0, "magnetic_order": "antiferromagnetic"}, "notes_on_the_results": {"notes": ["In the calculated order, spins are opposed in all of the Mn–Mn pairs at 2.52 Å. The real crystal's pattern can be another.", "It isn't an altermagnet, since an inversion takes one spin's atoms to the other's, which makes the two spins' bands the same at every k-point. None of the orders that were searched is one.", "The remaining notes are on the crystal's structure and ground state.", "Without a U, the gap in r²SCAN of a compound with moments on an open d shell can be several times too narrow."]}}